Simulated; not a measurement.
{"formula": "BaZnPF", "space_group": "P4/nmm", "property": "self-trapping of a carrier as a small polaron", "of": {"carrier": "electron"}, "method": {"name": "r²SCAN supercell at one k-point, searched from several distortions in PBEsol, with the carrier's self-interaction avoided by taking its energy from an orbital of the distorted, neutral cell and its forces from a run with a twentieth of it", "program": "VASP 6.6.1, with our DFT code for the permittivities", "known_error": "In 34 cases in oxides and halides, of which only three were free holes, it agreed with measurement on whether a carrier traps itself."}, "notes": ["A starting distortion around a single atom was calculated for Zn and Ba, and for no other element."], "structure": {"origin_choice": 2, "cell": {"a": 4.141, "c": 9.497}, "sites": [["Ba", "2c", 0.25, 0.25, 0.3312], ["Zn", "2a", 0.75, 0.25, 0], ["P", "2c", 0.25, 0.25, 0.8531], ["F", "2b", 0.75, 0.25, 0.5]], "relaxed_in": "r²SCAN", "starting_structure": "a measured one from the Crystallography Open Database"}, "values": {"trapping_energy_eV": 0.0}, "ground_state": {"method": "r²SCAN", "program": "our DFT code", "energy_above_hull_meV_per_atom": 0, "magnetic_order": "none"}, "notes_on_the_results": {"notes": ["The supercell has 64 atoms, and its images lie 11.7 Å apart. In that cell, at one mean-value k-point, away from Γ, VASP relaxed three starting distortions with PBEsol, in which none bound the electron, and then the likeliest of them with r²SCAN. In r²SCAN, at that k-point, the undistorted cell's lowest empty orbital is 84% on Zn and 13% on Ba, counting only what lies within spheres about the atoms, which would miss much of it if it is s-like.", "No self-trapped electron was found. From the likeliest starting structure it spread too far to count as localised in both functionals, even when the forces that it exerts on the atoms were artificially increased. So the trapping energy is given as 0. A large polaron, wider than the cell, isn't ruled out.", "The remaining notes are on the crystal's structure and ground state.", "At its size, the gap in r²SCAN is typically 20 to 40% too narrow, by our tests, and can be under half the real one."]}, "run_times": {"this_property": ["Our DFT code, r²SCAN single point (8 atoms, 64 k-points): 8 s on 4 vCPUs (AMD EPYC).", "Our DFT code, r²SCAN DFPT Γ-point phonons, permittivity and Born charges with their ground state (8 atoms, 256 k-points, further k-points of its own for the field's response): 48 s on 16 vCPUs (AMD EPYC)."]}}